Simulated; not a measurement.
{"property": "hyperfine couplings of a paramagnetic defect, as ESR and ENDOR would see them", "host": "Hf₀.₅Zr₀.₅O₂ in hafnia's polar orthorhombic form, with Hf and Zr in alternate (001) planes", "formula": "HfZrO4", "defect": "Al on a site of Hf next to Y on a site of Hf", "symbol": "Al_Hf–Y_Hf", "charge": -1, "spin_S": "1/2", "method": "Every coupling is calculated by DFT, and not measured, in the plane-wave PAW program VASP 6.6.1 (a patched build), with the tensors as in Szász, Hornos, Marsman and Gali (Phys. Rev. B 88, 075202). Each is under its method's name: the screened hybrid HSE06; DD-PBE0, an unscreened hybrid with a share of 1/ε∞ = 0.205 of exact exchange (with ε∞ from r²SCAN in our DFT code); the meta-GGA r²SCAN; or the GGA PBEsol. With less exact exchange a trapped carrier tends to spread further. The cell has 144 sites, on r²SCAN's lattice from our DFT code, with the Γ point alone, a cutoff of 400 eV and the PAW files Al_GW, Hf_sv, O, Y_sv and Zr_sv_GW. The starting structure and the spin came from an earlier search over sites, shapes and spins, in r²SCAN and HSE06 in our DFT code. HSE06 relaxed it at that spin, aiming at forces under 0.05 eV/Å. Each method was then made self-consistent at that one structure and spin, from HSE06's orbitals. The contact term includes VASP's perturbative term for the core's polarisation at O, which VASP finds with a GGA's potential in every method. It leaves out the frozen core's polarisation at Al, Hf, Y and Zr. No quadrupole coupling is given for Hf, as the field gradient there depends too much on the PAW file or on spin–orbit coupling. The calculation is scalar-relativistic, with no spin–orbit coupling, and so has no g shift and no orbital term. It has no vibrations either. Nuclear spins, moments and abundances are from EasySpin's table, after Stone (IAEA INDC(NDS)-0658 and 0650).", "lab_check": "For nuclei other than transition-metal guests' own, the method passed its check against 73 measured couplings of 45 centres: HSE06's median error in a coupling's size was 7%, with 65 within 30%. DD-PBE0's was 7%, r²SCAN's 10% and PBEsol's 19%. HSE06's median error in 16 measured quadrupole couplings' sizes was 8%, and 58 of 71 centres had the point group of their source's model. Signs weren't checked, and many of the measured values were read from abstracts or from others' tables. Another 8 measured centres have no finished calculation.", "known_error": "In tests in HSE06 on a few centres, the largest coupling of the atom with the most spin changed by up to 7% in a cell twice as large (5 centres, in SiC, AlN, Si₃N₄ and HfO₂), by up to 3% with a higher cutoff and finer grids (9 centres), and by under 1% when relaxed further (10). In the first two of those tests, weaker couplings changed by up to 11% and 6%. All of those were at the Γ point. For five more centres in smaller cells of InGaZnO₄, In₂O₃ and ZnO, three of them at a mean-value point, the higher cutoff and finer grids changed none by over 4%. In narrower gaps the spin reaches further, and the errors are larger: for Se⁺ in Si, in PBEsol, 512 sites on a mesh changed the nearest Si's coupling by about 20%, and a weaker one by over a factor of two. Each PAW file was tested on a few small radicals or free ions, against all-electron X2C in PySCF in the same functional, with the coupling's operator by our own code. Each isotope below has VASP's error in a for the worst test with s-like spin, and for the worst with pure p or d spin, whose a comes from polarisation alone, where there was such a test. Those errors are percentages of the all-electron HSE06 value, and a positive one lies on the side away from zero. With p or d spin, much of r²SCAN's and PBEsol's difference from HSE06 in a is this error in the core's treatment, so b and the atoms' spins compare the functionals more fairly. The field gradients weren't tested in that way. Quadrupole couplings of B, Zn, Ga, Ge and In may be somewhat off. Searching 61 defects again, with three times the random moves, found a lower state at 7 of their 183 stable charges (4%).", "definitions": "Couplings are for H = S·A·I, with the state's whole spin S, and include the sign of the isotope's magnetic moment. The isotropic part a is the contact term. The axial part b is half of the dipolar principal value of largest size, so an axial tensor has a + 2b along its axis and a − b across it. At g = 2, 28.0 MHz splits a line by 1 mT. Vzz is the electric field gradient's principal value of largest size, and η is |Vxx − Vyy|/|Vzz|. In the methods other than HSE06, b and Vzz are from the principal values whose axes lie nearest to HSE06's. An atom's spin is the net spin, in electrons, of all the space that is nearer to it than to any other atom, so a vacancy's is shared among its neighbours. The parts by angular momentum are those within its PAW sphere, which misses much of a diffuse orbital and can take in some of a neighbour's. Places are in Å from the defect's middle. They and the axes are in the Cartesian frame of the primitive cell below. A small v is a vacancy.", "notes": ["In the search this charge was never the lowest, at any Fermi level in the gap, so it would be seen only out of equilibrium, as after light or irradiation.", "The quadrupole coupling of Al may be somewhat too small, through its PAW file.", "A small a of Zr is rough, and wasn't used in finding the point group. The couplings were calculated with VASP's fine grid doubled. "], "structure_in_HSE06": {"in_words": "One Al lies 0.35 Å from a 7-fold site of Hf, with 6 O at 1.90 to 2.01 Å. One Y lies on a 7-fold site of Hf, with 7 O at 2.14 to 2.56 Å. Those two atoms are 3.97 Å apart.", "atoms_as_element_x_y_z_spin": ["Al 1.45 -1.35 0.09 -0.01", "Y -1.45 1.35 -0.09 0.00", "O 0.59 0.03 -0.89 0.72", "O 1.76 -0.32 1.68 0.00", "O 2.52 -2.61 1.12 0.00", "O -0.03 -2.27 0.95 0.00", "O 2.85 -0.25 -0.80 0.25", "O 2.17 -2.58 -1.33 0.00", "O -2.30 -0.42 -0.95 0.02", "O -2.86 2.46 1.17 0.00", "O -0.84 0.39 1.84 0.00", "O -0.28 2.72 -1.44 0.00", "O -0.11 2.78 1.17 0.00", "O -3.07 2.45 -1.44 0.00", "O -0.55 -2.50 -1.59 0.01"]}, "spin_on_all_atoms_by_element": {"HSE06": {"Al": -0.01, "Hf": 0.0, "O": 1.02, "Y": 0.0, "Zr": -0.01}, "DD-PBE0": {"Al": -0.01, "Hf": 0.0, "O": 1.02, "Y": 0.0, "Zr": -0.01}, "r²SCAN": {"Al": -0.01, "Hf": 0.0, "O": 1.02, "Y": 0.0, "Zr": -0.01}, "PBEsol": {"Al": -0.01, "Hf": 0.0, "O": 1.01, "Y": 0.0, "Zr": -0.01}}, "isotopes": {"²⁷Al": {"I": "5/2", "γ/2π_MHz/T": 11.103, "Q_barn": 0.1466, "natural_abundance_percent": 100.0, "tests_on_radicals": {"with s-like spin": {"all_electron_a_in_HSE06_MHz": 640, "VASP's_error_percent": {"HSE06": -1, "r²SCAN": -5, "PBEsol": 0}}, "with pure p spin": {"all_electron_a_in_HSE06_MHz": -118, "VASP's_error_percent": {"HSE06": 4, "r²SCAN": 11, "PBEsol": -4}}, "VASP's_error_in_b_in_HSE06_percent": 0}}, "⁸⁹Y": {"I": "1/2", "γ/2π_MHz/T": -2.095, "natural_abundance_percent": 100.0, "tests_on_radicals": {"with pure d spin": "none", "with s-like spin": {"all_electron_a_in_HSE06_MHz": -782, "VASP's_error_percent": {"HSE06": 3, "r²SCAN": 4, "PBEsol": 3}}, "VASP's_error_in_b_in_HSE06_percent": 8}}, "¹⁷O": {"I": "5/2", "γ/2π_MHz/T": -5.774, "Q_barn": -0.0256, "natural_abundance_percent": 0.038, "tests_on_radicals": {"with s-like spin": {"all_electron_a_in_HSE06_MHz": -275, "VASP's_error_percent": {"HSE06": 3, "r²SCAN": 15, "PBEsol": 6}}, "with pure p spin": {"all_electron_a_in_HSE06_MHz": -58.8, "VASP's_error_percent": {"HSE06": 5, "r²SCAN": 69, "PBEsol": 19}}, "VASP's_error_in_b_in_HSE06_percent": 2}}, "¹⁷⁷Hf": {"I": "7/2", "γ/2π_MHz/T": 1.728, "Q_barn": 3.37, "natural_abundance_percent": 18.6, "tests_on_radicals": {"with pure d spin": "none", "with s-like spin": {"all_electron_a_in_HSE06_MHz": 511, "VASP's_error_percent": {"HSE06": 10, "r²SCAN": 10, "PBEsol": 12}}, "VASP's_error_in_b_in_HSE06_percent": -7}}, "⁹¹Zr": {"I": "5/2", "γ/2π_MHz/T": -3.975, "Q_barn": -0.176, "natural_abundance_percent": 11.22, "tests_on_radicals": {"with pure d spin": {"all_electron_a_in_HSE06_MHz": 241, "VASP's_error_percent": {"HSE06": 16, "r²SCAN": 58}}, "with s-like spin": {"all_electron_a_in_HSE06_MHz": -255, "VASP's_error_percent": {"HSE06": -12, "r²SCAN": -9, "PBEsol": -10}}, "VASP's_error_in_b_in_HSE06_percent": 0}}}, "about_the_shells": "No symmetry was imposed on the runs. The approximate point group has those of the crystal's operations that keep the nearby atoms within 0.07 Å (0.2 Å in a flexible network, if its bonds match), and the main spins and their couplings within 15%, in HSE06 or on a mesh if one was run. Spins and tensors are averaged over it, since the supercell and its k-point often have less symmetry than the defect. Where they split like nuclei by more than that, the group found is too low. A shell is the nuclei of one element that lie about as far from the defect's middle and whose principal values match within about 5% of the largest, by symmetry or by chance. Its values are their mean, and its place, neighbours and axis are those of one of them. Only the defect's own atoms, those with the most spin and the most strongly coupled are given, and none that lies nearly as close to the defect's image in the next cell. The values are for one frozen structure, whose spin can be gathered on fewer atoms than ESR finds. A real centre that hops or tunnels between like distortions shows their average, and one on another of the host's sites may differ.", "approximate_point_group": "C1", "shells": [{"nucleus": "²⁷Al", "count": 1, "role": "the defect's own", "place_Å": "1.45 -1.35 0.09", "from_the_nearest_atom_with_the_most_spin_Å": 1.9, "neighbours": "6 O at 1.90 to 2.01 Å", "spin_on_each_atom": {"HSE06": -0.01, "DD-PBE0": -0.01, "r²SCAN": -0.01, "PBEsol": -0.007}, "spin_in_its_sphere_in_HSE06": {"s": -0.003, "p": -0.005, "d": -0.001}, "isotropic_a_MHz": {"HSE06": -30.2, "DD-PBE0": -29.1, "r²SCAN": -27.5, "PBEsol": -24.7}, "axial_b_MHz": {"HSE06": 0.95, "DD-PBE0": 0.92, "r²SCAN": 0.78, "PBEsol": 0.81}, "principal_values_in_HSE06_MHz": [-31.3, -30.9, -28.3], "axis_of_b_in_HSE06": "-0.48 0.78 -0.39", "quadrupole_coupling_eQVzz/h_MHz": {"HSE06": -4.09, "DD-PBE0": -4.13, "r²SCAN": -4.06, "PBEsol": -4.39}, "η_in_HSE06": 0.75}, {"nucleus": "⁸⁹Y", "count": 1, "role": "the defect's own", "place_Å": "-1.45 1.35 -0.09", "from_the_nearest_atom_with_the_most_spin_Å": 2.56, "neighbours": "7 O at 2.14 to 2.56 Å", "spin_on_each_atom": {"HSE06": 0.001, "DD-PBE0": 0.001, "r²SCAN": 0.001, "PBEsol": 0.001}, "spin_in_its_sphere_in_HSE06": {"p": 0.002, "d": -0.001, "f": 0.001}, "isotropic_a_MHz": {"HSE06": -0.08, "DD-PBE0": -0.07, "r²SCAN": 0.3, "PBEsol": 0.52}, "axial_b_MHz": {"HSE06": -0.94, "DD-PBE0": -0.95, "r²SCAN": -0.99, "PBEsol": -0.93}, "principal_values_in_HSE06_MHz": [-1.97, 0.89, 0.85], "axis_of_b_in_HSE06": "0.78 -0.48 -0.41"}, {"nucleus": "¹⁷O", "count": 1, "role": "the one with the most spin in HSE06", "place_Å": "0.59 0.03 -0.89", "neighbours": "1 Al at 1.90 Å, 1 Zr at 2.33 Å and 1 Y at 2.56 Å", "spin_on_each_atom": {"HSE06": 0.721, "DD-PBE0": 0.699, "r²SCAN": 0.664, "PBEsol": 0.578}, "spin_in_its_sphere_in_HSE06": {"s": 0.012, "p": 0.593}, "isotropic_a_MHz": {"HSE06": -50.7, "DD-PBE0": -46.1, "r²SCAN": -88.5, "PBEsol": -30.0}, "core's_part_of_a_in_HSE06_MHz": 94.8, "axial_b_MHz": {"HSE06": -110, "DD-PBE0": -107, "r²SCAN": -102, "PBEsol": -86.7}, "principal_values_in_HSE06_MHz": [-271, 59.8, 59.6], "axis_of_b_in_HSE06": "0.96 0.27 0.10", "quadrupole_coupling_eQVzz/h_MHz": {"HSE06": -11.8, "DD-PBE0": -11.3, "r²SCAN": -10.5, "PBEsol": -8.57}, "η_in_HSE06": 0.45}, {"nucleus": "¹⁷O", "count": 1, "place_Å": "2.85 -0.25 -0.80", "from_the_nearest_atom_with_the_most_spin_Å": 2.29, "neighbours": "1 Al at 1.99 Å, 1 Hf at 2.06 Å, 1 Zr at 2.21 Å and 1 O at 2.29 Å", "spin_on_each_atom": {"HSE06": 0.246, "DD-PBE0": 0.26, "r²SCAN": 0.272, "PBEsol": 0.295}, "spin_in_its_sphere_in_HSE06": {"s": 0.008, "p": 0.214}, "isotropic_a_MHz": {"HSE06": -51.9, "DD-PBE0": -49.3, "r²SCAN": -62.3, "PBEsol": -36.9}, "core's_part_of_a_in_HSE06_MHz": 34.9, "axial_b_MHz": {"HSE06": -40.9, "DD-PBE0": -42.8, "r²SCAN": -44.4, "PBEsol": -46.0}, "principal_values_in_HSE06_MHz": [-134, -11.4, -10.5], "axis_of_b_in_HSE06": "0.94 -0.31 0.13", "quadrupole_coupling_eQVzz/h_MHz": {"HSE06": -3.03, "DD-PBE0": -3.25, "r²SCAN": -3.4, "PBEsol": -3.77}, "η_in_HSE06": 0.31}, {"nucleus": "¹⁷O", "count": 1, "place_Å": "-2.30 -0.42 -0.95", "from_the_nearest_atom_with_the_most_spin_Å": 2.92, "neighbours": "1 Zr at 2.06 Å, 1 Hf at 2.10 Å and 1 Y at 2.14 Å", "spin_on_each_atom": {"HSE06": 0.019, "DD-PBE0": 0.02, "r²SCAN": 0.025, "PBEsol": 0.033}, "spin_in_its_sphere_in_HSE06": {"s": 0.001, "p": 0.017}, "isotropic_a_MHz": {"HSE06": -4.06, "DD-PBE0": -3.84, "r²SCAN": -5.47, "PBEsol": -3.07}, "core's_part_of_a_in_HSE06_MHz": 2.79, "axial_b_MHz": {"HSE06": -3.54, "DD-PBE0": -3.7, "r²SCAN": -4.47, "PBEsol": -5.25}, "principal_values_in_HSE06_MHz": [-11.1, -0.57, -0.47], "axis_of_b_in_HSE06": "1.00 -0.06 0.07", "quadrupole_coupling_eQVzz/h_MHz": {"HSE06": 1.45, "DD-PBE0": 1.44, "r²SCAN": 1.5, "PBEsol": 1.45}, "η_in_HSE06": 0.84}, {"nucleus": "¹⁷⁷Hf", "count": 1, "place_Å": "3.85 1.43 -0.15", "from_the_nearest_atom_with_the_most_spin_Å": 3.63, "neighbours": "7 O at 2.06 to 2.22 Å", "spin_on_each_atom": {"HSE06": -0.001, "DD-PBE0": -0.001, "r²SCAN": -0.002, "PBEsol": 0.0}, "spin_in_its_sphere_in_HSE06": {"d": -0.001}, "isotropic_a_MHz": {"HSE06": -8.08, "DD-PBE0": -8.25, "r²SCAN": -9.95, "PBEsol": -9.71}, "axial_b_MHz": {"HSE06": 0.28, "DD-PBE0": 0.29, "r²SCAN": 0.25, "PBEsol": 0.23}, "principal_values_in_HSE06_MHz": [-8.46, -8.26, -7.52], "axis_of_b_in_HSE06": "-0.41 0.91 0.10"}, {"nucleus": "⁹¹Zr", "count": 1, "place_Å": "0.94 1.40 -2.74", "from_the_nearest_atom_with_the_most_spin_Å": 2.33, "neighbours": "7 O at 2.02 to 2.33 Å", "spin_on_each_atom": {"HSE06": -0.007, "DD-PBE0": -0.007, "r²SCAN": -0.007, "PBEsol": -0.006}, "spin_in_its_sphere_in_HSE06": {"s": -0.001, "d": -0.005}, "isotropic_a_MHz": {"HSE06": 5.36, "DD-PBE0": 4.65, "r²SCAN": 4.42, "PBEsol": 4.13}, "axial_b_MHz": {"HSE06": -0.28, "DD-PBE0": -0.3, "r²SCAN": -0.31, "PBEsol": -0.36}, "principal_values_in_HSE06_MHz": [5.9, 5.4, 4.79], "quadrupole_coupling_eQVzz/h_MHz": {"HSE06": -43.5, "DD-PBE0": -42.9, "r²SCAN": -41.1, "PBEsol": -39.4}, "η_in_HSE06": 0.63}, {"nucleus": "⁹¹Zr", "count": 1, "place_Å": "3.46 -1.30 -2.65", "from_the_nearest_atom_with_the_most_spin_Å": 3.62, "neighbours": "7 O at 2.06 to 2.33 Å", "spin_on_each_atom": {"HSE06": -0.001, "DD-PBE0": -0.001, "r²SCAN": -0.001, "PBEsol": -0.001}, "spin_in_its_sphere_in_HSE06": {"s": -0.001, "d": -0.001}, "isotropic_a_MHz": {"HSE06": 2.3, "DD-PBE0": 2.28, "r²SCAN": 2.56, "PBEsol": 2.64}, "axial_b_MHz": {"HSE06": -0.44, "DD-PBE0": -0.47, "r²SCAN": -0.5, "PBEsol": -0.55}, "principal_values_in_HSE06_MHz": [2.85, 2.63, 1.43], "axis_of_b_in_HSE06": "0.20 0.39 0.90", "quadrupole_coupling_eQVzz/h_MHz": {"HSE06": -28.7, "DD-PBE0": -28.8, "r²SCAN": -28.1, "PBEsol": -28.6}, "η_in_HSE06": 0.71}], "agreement_between_methods": {"about": "Each is against HSE06. The overlap is 1 − Σ|s − s′|/Σ(|s| + |s′|) over all atoms, and is 1 where their spins are the same. The counts and the mean are over the shells above that have a principal value of 5 MHz or more in HSE06, and the mean is of the changes' sizes, in the principal value whose axis lies nearest to that of HSE06's largest. DD-PBE0 has nearly HSE06's share of exact exchange in this host, so their agreement is little test.", "DD-PBE0": {"overlap_of_the_atoms'_spins": 0.98, "shells_with_the_same_sign_of_a": "6 of 6", "same_strongest_shell": true, "mean_change_in_the_largest_principal_value_percent": 4}, "r²SCAN": {"overlap_of_the_atoms'_spins": 0.94, "shells_with_the_same_sign_of_a": "6 of 6", "same_strongest_shell": true, "mean_change_in_the_largest_principal_value_percent": 16}, "PBEsol": {"overlap_of_the_atoms'_spins": 0.86, "shells_with_the_same_sign_of_a": "6 of 6", "same_strongest_shell": true, "mean_change_in_the_largest_principal_value_percent": 18}}, "host_crystal": {"space_group": "Pc", "primitive_cell_Å": ["0.0000 5.0511 0.0000", "-0.0077 0.0000 5.0781", "5.2654 0.0000 -0.0080"], "supercell_matrix": [[-2, 1, -1], [1, -2, -1], [-1, -2, 1]], "nearest_image_Å": 12.5}, "run_times": ["a rough start in PBEsol or PBEsol+U, an HSE06 relaxation, and the couplings in HSE06 and then in the three other methods, in VASP (144 atoms): 8,791 s on 16 vCPUs (Intel Xeon)."]}